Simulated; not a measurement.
{"formula": "Bi3Cu2Sb3O14", "space_group": "R-3m", "property": "band gap", "method": {"name": "HSE06, without phonons or spin–orbit coupling", "program": "dft", "known_error": "In our tests on nine magnetic oxides of copper, HSE06's gap was always wider than the measured one, by 1.4 eV on average."}, "notes": ["The least direct gap is taken within one spin.", "Spin–orbit coupling, which is left out, may narrow this gap.", "In our tests on 266 insulators with bismuth, it took 0.45 eV off the gap in the median, and up to 1.7.", "HSE06's band edges were sought on its k-mesh, at points where the ground state's bands lie at or near their edges, and where its own levels pointed to a narrower gap. So a place that symmetry doesn't fix is usually taken from those bands, and is only rough.", "HSE06 with spin–orbit coupling isn't set up here for magnets.", "Coordinates of k are in the reciprocal axes of the conventional cell.", "The remaining notes are on the crystal's structure and ground state.", "r²SCAN binds monovalent Cu in oxides too weakly against divalent Cu and the metal, by about 0.1 eV for each Cu atom in our test against measurement. So it makes Cu₂O unstable against CuO and Cu, though the real one is stable.", "Without a U, r²SCAN can turn an insulating oxide or halide with moments into a metal.", "r²SCAN can give a metal moments that are too large, or that the real one lacks, and can choose the wrong order."], "caution": "The crystal's structure or ground state is in some doubt; see the notes after the results.", "values": {"band_gap_eV": 1.76, "gap_type": "indirect", "valence_top_at": "Γ", "conduction_bottom_at": "zone-boundary point k = (0, 0, 1.5)", "least_direct_gap_eV": 2.05, "least_direct_gap_at": "near k = (0.08, 0, 1.27)", "band_gap_with_spin_orbit_eV": null, "sizes_of_the_largest_moments_within_atomic_spheres_μB": {"Cu": 0.8}}, "structure": {"cell": {"a": 7.442, "c": 17.471}, "sites": [["Bi", "9d", 0.5, 0, 0.5], ["Cu", "3a", 0, 0, 0], ["Cu", "3b", 0, 0, 0.5], ["Sb", "9e", 0.5, 0, 0], ["O", "6c", 0, 0, 0.1079], ["O", "18h", 0.1313, 0.8687, 0.6881], ["O", "18h", 0.1424, 0.8576, 0.4436]], "relaxed_in": "r²SCAN", "starting_structure": "a calculated one from the Materials Project"}, "ground_state": {"method": "r²SCAN", "program": "dft", "energy_above_hull_meV_per_atom": 55, "band_gap_eV": 0.0, "band_gap_with_spin_orbit_eV": 0.0, "magnetic_order": "ferromagnetic", "kind_of_order_is_decided_in_this_method": false}, "notes_on_the_results": {"notes": ["Both edges belong to the minority spin.", "The structure was relaxed as a metal's, since r²SCAN leaves it no gap.", "The remaining notes are on the crystal's structure and ground state.", "The magnetic order is undecided, since the lowest states are too close to rank with confidence.", "A distortion to a lower symmetry strains the crystal by up to 1.3% and shifts atoms by up to 0.09 Å, which is averaged out in the structure that is given.", "The ground state's Fermi level lies about 0.3 eV above a gap of about 0.4 eV, with 1 electron between them for every 22 atoms, and about 1.0 eV below a gap of about 1.4 eV, with 2 holes between them for every 22 atoms."]}, "run_times": {"this_property": ["HSE06 single point with band energies, 3 runs (22 atoms, 60 k-points, spin-polarised): from 2.5 min (bands at 5 k-points) to 3.0 min (bands at 15 k-points) on 16 vCPUs (AMD EPYC), summing to 8.4 min."]}}